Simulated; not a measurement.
{"formula": "Ba2MgMoO6", "space_group": "Fm-3m", "property": "point defect", "of": {"defect": "interstitial H"}, "method": {"name": "r²SCAN supercell at one k-point, searched from several starting structures in PBEsol, corrected for its size, and set against HSE06's band edges", "program": "VASP 6.6.1, with our DFT code for the band edges and the permittivity, and pydefect 0.10.1 for the correction"}, "notes": ["Charges from +1 to −1 were calculated, in a supercell of 60 atoms whose images lie 9.9 Å apart. There, at one mean-value k-point, away from Γ, VASP relaxed nine defect structures with PBEsol, and then, with r²SCAN, the best at each charge that the defect held. A relaxation stops, often at its first step in the second functional, once it is predicted to gain under 4 meV more in the first or 8 meV in the second, and that gain is counted. One that runs out of steps may have up to 50 meV left. The size correction (after Kumagai and Oba) uses a static permittivity of 23.", "Only its likeliest places were calculated, so a lower one may have been missed. Only the nearest neighbours are listed, so longer bonds may be left out. In such a compound of Mo, HSE06's gap may be too wide as well as too narrow, and the levels' depths err with it. The edges' error also passes into the formation energies of charged states, and of those with a shallow or localised carrier.", "The remaining notes are on the crystal's structure and ground state.", "The gap in r²SCAN is typically 20 to 30% too narrow, by our tests."], "caution": "Some of these results are doubtful; see the notes after them.", "structure": {"cell": {"a": 8.098}, "sites": [["Ba", "8c", 0.25, 0.25, 0.25], ["Mg", "4a", 0, 0, 0], ["Mo", "4b", 0.5, 0.5, 0.5], ["O", "24e", 0.2618, 0, 0]], "relaxed_in": "r²SCAN", "starting_structure": "a calculated one from the Materials Cloud three-dimensional crystals database, as copied in the data set Massive Atomic Diversity"}, "values": {"host_band_gap_eV": 3.46, "stable_charges": [1, 0], "further_charges_may_be_stable": true, "transition_levels": [{"charges": "+1/0", "above_valence_band_eV": 2.75, "below_conduction_band_eV": 0.7, "kind": "electron localised at the defect"}], "formation_energy_with_fermi_level_at_valence_band_top_eV": {"+1": -1.57, "0": 1.18}, "formation_energy_with_fermi_level_in_mid_gap_eV": 0.15, "growth_for_these_energies": {"favours_the_defect": "most", "chemical_potentials_from_elements_at_0_K_eV": {"H": -0.71}, "in_equilibrium_with": ["H₂ gas at 1000 K and 1 bar"]}, "unpaired_electrons": {"+1": 0, "0": 1}, "capture_of_a_carrier": {"charge_before": 0, "captures": "hole", "zero_phonon_line_eV": 2.75, "relaxation_energy_eV": 0.86, "mean_phonon_energy_meV": 73, "huang_rhys_factor": 11.7, "classical_barrier_to_nonradiative_capture_eV": 1.04, "emission_peak_if_radiative_eV": 1.89, "emission_width_at_300_K_eV": 0.63}}, "ground_state": {"method": "r²SCAN", "program": "our DFT code", "energy_above_hull_meV_per_atom": 0, "magnetic_order": "none"}, "notes_on_the_results": {"notes": ["Aligned by the mean electrostatic potential, HSE06's valence-band top lies 0.75 eV below r²SCAN's, and its conduction-band bottom 0.24 eV above r²SCAN's, whose gap is 2.47 eV with the supercell's settings. Unless it is said below, a deep level stays put while those edges move, so its depth changes by that edge's shift.", "At the level (+1/0) the electron is localised on a single Mo (one with 6 O neighbours). Its energy is taken from the orbital that it fills, in the distorted cell with that orbital empty, since r²SCAN would spread it out, and moves with the conduction-band bottom from r²SCAN to HSE06. It isn't known whether the defect can turn negative, since no starting structure put a second electron into the first one's distortion.", "At a charge of +1, it has 1 O at 0.98 Å. At a charge of 0 the defect has the localised electron. 69% of its orbital is on one Mo, with 25% in all on three O nearby. The Mo's 6 bonds to O, of 1.82 to 2.22 Å, change by between −0.03 and +0.10 Å.", "At a charge of 0 the defect can capture a hole from the valence-band top, which frees 2.75 eV. The atoms then move, by 2.0 amu^½ Å in mass-weighted distance, and give 0.86 eV to phonons, so the emission peaks at 1.89 eV. Of that relaxation, 0.33 eV is the correction for the cell's size, mostly for the ions' polarisation beyond it. The motion and its forces are only those within the cell. By the forces that set off that motion, the phonons' mean energy is 73 meV, and so the Huang–Rhys factor is 12. That makes the band 0.59 eV wide at half its height in the cold, and 0.63 eV at 300 K. The two states' parabolas cross 1.0 eV up, which is the classical barrier to capture without light. Any error in HSE06's gap passes into these energies. Stiff modes rule the phonons' mean energy, so the Huang–Rhys factor is a lower bound. The hole is taken from its band's edge, though by this method it first traps itself in this crystal, by 0.47 eV, which would lower the zero-phonon line by as much. In our tests in GaN, this method's emission peaks were 0.15 to 0.9 eV too low.", "By this method an electron also traps itself in the perfect crystal, by 0.27 eV, so no more than the rest of its depth binds it to the defect.", "With the Fermi level at the valence-band top, the formation energy is 6.68 eV at a charge of −1. By these runs that charge is never stable, and in a larger cell the defect may not keep it.", "H₂ is taken as no richer than at 1000 K and 1 bar, and all else is at 0 K. Steam and hydrogen's other gaseous compounds are counted only as solids at 0 K, so in a crystal that hydrogen reduces easily the true formation energy is higher. With the Fermi level less than 1.57 eV above the valence-band top its energy is below zero, so it would form until it had pushed the Fermi level back."], "on_the_method": {"known_error": "This sort of defect wasn't checked systematically, but donors' levels deeper than 0.1 eV were 0.4 eV from measured ones on average, and anion vacancies' 0.6 eV; formation energies were 0.5 eV off for Schottky and Frenkel pairs, nearly all in halides, and a like calculation of neutral oxygen vacancies was 0.8 eV off."}}, "run_times": {"this_property": ["Our DFT code, r²SCAN single point (10 atoms, 4×4×4 k-mesh): 5 s on 4 vCPUs (AMD EPYC).", "Our DFT code, HSE06 single point (10 atoms, 4×4×4 k-mesh): 8 s on 16 vCPUs (AMD EPYC).", "Our DFT code, r²SCAN single point with band energies (10 atoms, 5×5×5 k-mesh, bands at 4 k-points): 6 s on 4 vCPUs (Intel Xeon).", "Our DFT code, r²SCAN DFPT Γ-point phonons, permittivity and Born charges with their ground state (10 atoms, 5×5×5 k-mesh, further k-points of its own for the field's response): 22 s on 16 vCPUs (Intel Xeon).", "pydefect, finite-size charge corrections, 13 runs: 1 to 3 s each on 4 vCPUs, summing to 27 s.", "Its runs, timed or not, include those on the perfect crystal, and any on an element, but not those behind its hull of competing phases."]}}